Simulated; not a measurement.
{"formula": "CaBiCrO5", "space_group": "P2_1/c", "property": "Bader charges", "method": {"name": "r²SCAN+U (U = 1 eV on Cr), with Bader's analysis of the density", "program": "our DFT code", "known_error": "In our tests on over 100 crystals, our DFT code's and VASP's mean charges of an element differed by 0.01 e in the median, and by about 0.3 e at most, in perchlorates, where our DFT code's match a calculation with all the electrons."}, "notes": ["Sites are numbered by element in the order of the structure's list, and are given only where an element's atoms differ by 0.05 e or more.", "A Bader charge is not an oxidation state: in a salt it's usually smaller, and in an alloy it also counts how the atoms share the space.", "Our own script averages the atoms' charges, and gives any maximum of the density on a bond between two like atoms of a non-metal or metalloid to those atoms.", "The values leave out spin–orbit coupling.", "The remaining notes are on the crystal's structure and ground state.", "r²SCAN+U can choose the wrong magnetic order, or give one to a crystal that really has none."], "caution": "The crystal's structure or ground state is in some doubt; see the notes after the results.", "values": {"mean_charges_e": {"Ca": 1.64, "Bi": 1.96, "Cr": 2.1, "O": -1.14}, "charges_of_unlike_sites_e": {"O1": -1.1, "O2": -1.14, "O3": -1.1, "O4": -1.29, "O5": -1.07}, "mean_basin_volumes_Å3": {"Ca": 12.4, "Bi": 21.3, "Cr": 7.8, "O": 17.1}}, "structure": {"cell": {"a": 5.691, "b": 11.777, "c": 8.041, "beta": 109.51}, "sites": [["Ca", "4e", 0.0473, 0.092, 0.1887], ["Bi", "4e", 0.4606, 0.093, 0.8289], ["Cr", "4e", 0.3286, 0.6448, 0.0226], ["O", "4e", 0.1931, 0.7254, 0.5064], ["O", "4e", 0.2547, 0.5588, 0.1722], ["O", "4e", 0.2492, 0.5757, 0.8262], ["O", "4e", 0.273, 0.0229, 0.0134], ["O", "4e", 0.3676, 0.178, 0.4074]], "relaxed_in": "r²SCAN+U (U = 1 eV on Cr)", "starting_structure": "a calculated one from the Alexandria database"}, "ground_state": {"method": "r²SCAN+U", "program": "our DFT code", "energy_above_hull_meV_per_atom": 52, "magnetic_order": "ferromagnetic", "kind_of_order_is_decided_in_this_method": false}, "notes_on_the_results": {"notes": ["The remaining notes are on the crystal's structure and ground state.", "The magnetic order is undecided, since the lowest states are too close to rank with confidence.", "The gap depends on the order: in r²SCAN+U and on the same k-points, another state, with opposed spins and no net moment, has a gap that is 0.07 eV wider.", "The ground state's band edges weren't searched for again with spin–orbit coupling, so its gap with that may be too wide.", "In our tests on oxides of tetravalent or pentavalent Cr, so narrow a gap in r²SCAN with a U was typically a quarter of HSE06's. So it may be several times too narrow, though the only one that we could set against measurement was too wide."]}, "run_times": {"this_property": ["Our DFT code, r²SCAN+U single point with Bader charges (32 atoms, 108 k-points, spin-polarised): 2.0 min on 16 vCPUs (AMD EPYC)."]}}